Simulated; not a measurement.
{"material": "amorphous Ge₄₇S₅₃", "nominal_atomic_percent": {"Ge": 47.0, "S": 53.0}, "how_its_cells_were_made": "A learned potential (a NEP) cooled 6 melts of about 100 atoms (starting temperature 1200 K) at 0.7 K/ps, under 0.3 GPa, and another, PET-MAD, annealed them. VASP, in r²SCAN+rVV10 without spin, then relaxed each glass's atoms and volume at 0 K. The melts were cooled under a load, which was chosen to bring six trial glasses near their measured densities. So fast a quench leaves more disorder than a real glass has, and the composition may really crystallise or unmix.", "cell": "Number 2 of 6. One cell's values scatter about the glass's.", "atoms_in_the_cell": {"Ge": 47, "S": 53}, "structure": {"method": "A learned potential's quench, last relaxed in r²SCAN+rVV10 by our DFT code.", "cubic_cell_side_angstrom": 13.491, "positions_angstrom": {"Ge": [[2.46, 13.13, 9.54], [3.31, 6.16, 6.67], [8.14, 6.59, 7.57], [1.88, 13.14, 4.59], [9.05, 10.41, 4.75], [4.39, 8.97, 1.04], [8.91, 1.74, 12.07], [3.54, 7.03, 3.04], [11.61, 9.7, 8.28], [10.07, 1.32, 0.93], [8.48, 12.01, 10.04], [12.4, 0.21, 5.42], [10.21, 5.18, 10.28], [13.05, 8.66, 12.4], [1.6, 13.38, 2.02], [7.55, 10.74, 1.76], [6.23, 4.81, 4.49], [11.68, 5.76, 8.44], [0.23, 10.82, 7.18], [8.02, 10.15, 7.48], [10.92, 10.19, 12.4], [6.41, 8.63, 9.82], [10.92, 12.0, 9.31], [0.1, 12.44, 13.37], [1.03, 5.22, 4.46], [1.68, 5.98, 10.62], [3.57, 0.06, 12.69], [10.28, 2.73, 10.29], [0.28, 3.08, 9.63], [7.74, 4.61, 1.04], [9.43, 4.4, 5.07], [3.74, 8.36, 12.09], [1.45, 7.68, 6.99], [4.39, 2.62, 9.93], [4.48, 3.1, 3.43], [6.31, 1.9, 0.46], [12.84, 2.56, 2.55], [7.85, 1.49, 5.38], [10.54, 8.87, 2.08], [10.35, 5.42, 0.57], [0.17, 7.15, 9.01], [7.22, 2.1, 8.8], [11.8, 0.64, 8.16], [3.98, 5.15, 10.18], [2.75, 10.59, 11.02], [4.59, 1.25, 6.1], [8.5, 10.62, 12.04]], "S": [[8.36, 8.65, 1.63], [0.18, 11.58, 4.96], [5.23, 3.75, 1.36], [8.07, 5.94, 3.87], [2.18, 2.14, 8.91], [11.66, 3.22, 0.67], [0.39, 7.3, 5.04], [4.59, 11.74, 11.94], [0.87, 1.39, 5.56], [11.29, 10.73, 1.15], [8.12, 5.42, 9.6], [7.38, 3.79, 6.25], [12.89, 3.97, 7.77], [6.65, 0.44, 7.16], [11.77, 0.72, 3.17], [1.4, 2.2, 1.91], [12.29, 1.6, 10.49], [8.43, 2.58, 2.03], [2.57, 8.92, 2.45], [7.42, 3.46, 12.34], [8.79, 8.6, 8.9], [9.61, 11.49, 6.64], [10.35, 6.26, 6.67], [8.48, 12.0, 3.37], [5.91, 1.26, 4.05], [6.98, 8.98, 12.0], [2.23, 9.75, 7.12], [1.49, 0.19, 11.82], [4.23, 2.13, 12.21], [11.33, 12.31, 11.56], [3.69, 12.59, 5.76], [6.61, 11.13, 8.91], [0.44, 12.6, 8.59], [1.24, 10.41, 12.94], [7.26, 9.3, 5.58], [10.8, 9.16, 4.29], [4.87, 5.69, 8.13], [7.82, 12.13, 0.07], [2.23, 5.3, 2.58], [11.67, 6.99, 1.72], [1.89, 7.08, 12.56], [0.47, 4.29, 11.45], [10.88, 6.39, 12.01], [3.8, 0.01, 1.4], [12.58, 4.2, 4.09], [2.35, 4.27, 6.0], [5.26, 6.97, 1.68], [4.67, 6.98, 5.05], [5.12, 6.55, 11.55], [5.43, 10.53, 2.31], [7.44, 0.46, 10.7], [9.63, 2.12, 8.22], [13.33, 9.14, 9.99]]}}, "density": {"method": "The volume that VASP's r²SCAN+rVV10 gave after the learned potential's quench.", "known_error": "It was about 4% under the measured density in 32 chalcogenide glasses and films.", "g_per_cm3": 3.46}, "thermal_conductivity": {"method": "Calculated by the harmonic theory of Allen and Feldman, in r²SCAN+rVV10 without spin, by our plane-wave PAW DFT code. That relaxed the cell's atoms again at its volume, to 0.003 eV/Å, and found its force constants by perturbation theory, at 300 eV and Γ. They were interpolated to 4×4×4 wavevectors, with the long-ranged forces of the Born charges. A mode's diffusivity sums its couplings to the others by the heat flux, and we gave that sum's delta function a Gaussian's standard deviation of 0.57 meV, which is four spacings of the lower half of the modes. The modes have Bose–Einstein statistics, and the structure is frozen at every temperature. Anharmonicity, the long free paths of sound waves, any electrons' heat and a film's interfaces are left out.", "known_error": "It usually reads low, and it failed its check on changes. For about 35 chalcogenide glasses and films at room temperature, it gave a median of about 0.75 of the measured value, and 0.6 to 1.15 for eight in ten. Most bulk selenides read about 0.7, as did Ge₂Sb₂Te₅, the best-measured film, while one laboratory's films and two Te-rich glasses mostly read high. It followed the changes among bulk Ge–Ga–Se glasses, but among like tellurides it did worse than assuming none. Other temperatures are unchecked, and many such glasses soften or crystallise below 600 K.", "at_300_k_w_per_m_k": 0.24, "along_x_y_and_z_at_300_k_w_per_m_k": [0.223, 0.219, 0.279], "by_temperature_w_per_m_k": {"100 K": 0.196, "150 K": 0.219, "200 K": 0.23, "250 K": 0.237, "300 K": 0.24, "400 K": 0.244, "500 K": 0.246, "600 K": 0.247}}, "dielectric_response": {"method": "Perturbation theory in r²SCAN+rVV10 by our DFT code, on one shifted k-point, with the ions' part from the harmonic modes at Γ. One soft mode can dominate that part in a cell.", "known_error": "These weren't checked against measurements, and defect levels in a quenched cell's gap can inflate them. In 99 chalcogenide cells the electronic constant was a median 6% above that of a method in VASP, and the static one 9%.", "electronic_dielectric_constant": 8.19, "static_dielectric_constant": 17.5, "mean_born_charges_e": {"Ge": 2.13, "S": -1.89}}, "run_times": ["r²SCAN+rVV10 relaxation, perturbation theory with a field and Allen–Feldman sums in our DFT code (100 atoms): 581 s on 16 vCPUs (AMD EPYC)."]}